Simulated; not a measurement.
{"series": "AlN with 4 Mg on cation sites and 4 X on cation sites, in a cell of 48 formula units, as a film at -3% strain", "what_changes": "the element X", "about": "These values are gathered from the members' own records, and the series may have further members that aren't given here. A pair of members is compared in the methods that have both. The methods disagree on it if two put it in opposite orders, each by more than any stated margin, and it's otherwise too close to tell if one is within that margin. Signs are counted likewise. A percentage is null where the mean size is within the margin. Agreement between methods doesn't show that they're right.", "quantities": [{"quantity": "the wurtzite phase's gap, in eV", "methods_and_checks": ["DFT, from structures that the learned potential PET-MAD proposed. Each semilocal functional has its own relaxations, and any other method is a single point on those of r²SCAN+rVV10. A film is a bulk cell, strained from its own composition's stress-free wurtzite phase. The gap counts a defect's level. The nearest checks against measurements follow. The HSE06 gap, against AlScN, AlBN, AlYN and ZnMgO films: 12% off on 13 values (mark 10%); the changes are 39% off; 7 of 8 go the right way. This missed our marks."], "members": [{"member": "Ti", "r²SCAN+rVV10": 2.32, "r²SCAN": 2.32, "PBEsol": 2.0, "LDA": 1.99, "HSE06": 3.24}, {"member": "Zr", "r²SCAN+rVV10": 2.99, "r²SCAN": 3.0, "PBEsol": 2.57, "LDA": 2.57, "HSE06": 3.77}, {"member": "Hf", "r²SCAN+rVV10": 3.16, "r²SCAN": 3.19, "PBEsol": 2.71, "LDA": 2.71, "HSE06": 3.95}, {"member": "Si", "r²SCAN+rVV10": 4.46, "r²SCAN": 4.47, "PBEsol": 3.71, "LDA": 3.91, "HSE06": 5.25}], "agreement": {"margin": 0.03, "all methods": {"on_each_member's_sign": {"agree": 4, "disagree": 0}, "on_each_pair's_order": {"agree": 6, "disagree": 0}}, "r²SCAN against r²SCAN+rVV10": {"on_each_member's_sign": {"agree": 4, "disagree": 0}, "on_each_pair's_order": {"agree": 6, "disagree": 0}, "mean_difference": 0.0125, "mean_absolute_difference_as_percent_of_the_mean_size": 0.4, "mean_absolute_difference_in_changes_between_members_as_percent_of_their_mean_size": 1.4}, "PBEsol against r²SCAN+rVV10": {"on_each_member's_sign": {"agree": 4, "disagree": 0}, "on_each_pair's_order": {"agree": 6, "disagree": 0}, "mean_difference": -0.485, "mean_absolute_difference_as_percent_of_the_mean_size": 15.0, "mean_absolute_difference_in_changes_between_members_as_percent_of_their_mean_size": 20.0}, "LDA against r²SCAN+rVV10": {"on_each_member's_sign": {"agree": 4, "disagree": 0}, "on_each_pair's_order": {"agree": 6, "disagree": 0}, "mean_difference": -0.438, "mean_absolute_difference_as_percent_of_the_mean_size": 13.5, "mean_absolute_difference_in_changes_between_members_as_percent_of_their_mean_size": 10.5}, "HSE06 against r²SCAN+rVV10": {"on_each_member's_sign": {"agree": 4, "disagree": 0}, "on_each_pair's_order": {"agree": 6, "disagree": 0}, "mean_difference": 0.82, "mean_absolute_difference_as_percent_of_the_mean_size": 25.4, "mean_absolute_difference_in_changes_between_members_as_percent_of_their_mean_size": 6.4}}}, {"quantity": "the barrier to uniform reversal by the layered hexagonal structure, in meV per formula unit", "methods_and_checks": ["DFT, from structures that the learned potential PET-MAD proposed. Each semilocal functional has its own relaxations, and any other method is a single point on those of r²SCAN+rVV10. A film is a bulk cell, strained from its own composition's stress-free wurtzite phase. A barrier is its top over the starting state, so it leaves out the larger climb from any lower structure on the way. Barriers have no measured values. The nearest checks against measurements follow, for r²SCAN+rVV10. The steepest slope of a uniform reversal's energy against its polarisation, in stress-free cells, against alloy films' coercive fields: 4.0 times as large on 9 values (mark 50%). This missed our marks. In clamped AlScN it's 6 times. Films switch by nuclei and moving walls. That slope's relative changes, against those of coercive fields: the changes are 39% off; 12 of 14 go the right way. This met our marks."], "members": [{"member": "Ti", "r²SCAN+rVV10": 567.2, "r²SCAN": 568.4, "PBEsol": 526.4, "LDA": 538.6, "HSE06": 560.5}, {"member": "Zr", "r²SCAN+rVV10": 557.3, "r²SCAN": 555.8, "PBEsol": 519.8, "LDA": 533.8, "HSE06": 547.9}, {"member": "Hf", "r²SCAN+rVV10": 562.4, "r²SCAN": 561.9, "PBEsol": 525.3, "LDA": 539.7, "HSE06": 557.1}, {"member": "Si", "r²SCAN+rVV10": 666.8, "r²SCAN": 664.9, "PBEsol": 627.4, "LDA": 644.5, "HSE06": 661.9}], "agreement": {"margin": 2.0, "all methods": {"on_each_member's_sign": {"agree": 4, "disagree": 0}, "on_each_pair's_order": {"agree": 5, "disagree": 0, "too_close_to_tell": 1}}, "r²SCAN against r²SCAN+rVV10": {"on_each_member's_sign": {"agree": 4, "disagree": 0}, "on_each_pair's_order": {"agree": 6, "disagree": 0}, "mean_difference": -0.675, "mean_absolute_difference_as_percent_of_the_mean_size": 0.2, "mean_absolute_difference_in_changes_between_members_as_percent_of_their_mean_size": 3.1}, "PBEsol against r²SCAN+rVV10": {"on_each_member's_sign": {"agree": 4, "disagree": 0}, "on_each_pair's_order": {"agree": 5, "disagree": 0, "too_close_to_tell": 1}, "mean_difference": -38.7, "mean_absolute_difference_as_percent_of_the_mean_size": 6.6, "mean_absolute_difference_in_changes_between_members_as_percent_of_their_mean_size": 3.9}, "LDA against r²SCAN+rVV10": {"on_each_member's_sign": {"agree": 4, "disagree": 0}, "on_each_pair's_order": {"agree": 5, "disagree": 0, "too_close_to_tell": 1}, "mean_difference": -24.3, "mean_absolute_difference_as_percent_of_the_mean_size": 4.1, "mean_absolute_difference_in_changes_between_members_as_percent_of_their_mean_size": 5.9}, "HSE06 against r²SCAN+rVV10": {"on_each_member's_sign": {"agree": 4, "disagree": 0}, "on_each_pair's_order": {"agree": 6, "disagree": 0}, "mean_difference": -6.57, "mean_absolute_difference_as_percent_of_the_mean_size": 1.1, "mean_absolute_difference_in_changes_between_members_as_percent_of_their_mean_size": 4.5}}}, {"quantity": "the barrier on the lowest free path found, in meV per formula unit", "methods_and_checks": ["DFT, from structures that the learned potential PET-MAD proposed. Each semilocal functional has its own relaxations, and any other method is a single point on those of r²SCAN+rVV10. A film is a bulk cell, strained from its own composition's stress-free wurtzite phase. A barrier is its top over the starting state, so it leaves out the larger climb from any lower structure on the way. On a free path the rows of atoms needn't reverse in step, so its barrier depends on the cell's size. The main method is r²SCAN+rVV10. The other methods have only the saddle that is highest in the main one. Barriers have no measured values. The nearest checks against measurements follow, for r²SCAN+rVV10. The steepest slope of a uniform reversal's energy against its polarisation, in stress-free cells, against alloy films' coercive fields: 4.0 times as large on 9 values (mark 50%). This missed our marks. In clamped AlScN it's 6 times. Films switch by nuclei and moving walls. That slope's relative changes, against those of coercive fields: the changes are 39% off; 12 of 14 go the right way. This met our marks."], "members": [{"member": "Ti", "r²SCAN+rVV10": 90.8, "r²SCAN": 86.1, "PBEsol": 89.2, "LDA": 93.3, "HSE06": 86.4}, {"member": "Zr", "r²SCAN+rVV10": 90.6, "r²SCAN": 86.5, "PBEsol": 88.8, "LDA": 92.1, "HSE06": 86.3}, {"member": "Hf", "r²SCAN+rVV10": 93.7, "r²SCAN": 89.1, "PBEsol": 92.1, "LDA": 96.0, "HSE06": 89.6}, {"member": "Si", "r²SCAN+rVV10": 92.8, "r²SCAN": 88.3, "PBEsol": 91.2, "LDA": 95.1, "HSE06": 89.0}], "agreement": {"margin": 2.0, "all methods": {"on_each_member's_sign": {"agree": 4, "disagree": 0}, "on_each_pair's_order": {"agree": 2, "disagree": 0, "too_close_to_tell": 4}}, "r²SCAN against r²SCAN+rVV10": {"on_each_member's_sign": {"agree": 4, "disagree": 0}, "on_each_pair's_order": {"agree": 2, "disagree": 0, "too_close_to_tell": 4}, "mean_difference": -4.48, "mean_absolute_difference_as_percent_of_the_mean_size": 4.9, "mean_absolute_difference_in_changes_between_members_as_percent_of_their_mean_size": null}, "PBEsol against r²SCAN+rVV10": {"on_each_member's_sign": {"agree": 4, "disagree": 0}, "on_each_pair's_order": {"agree": 3, "disagree": 0, "too_close_to_tell": 3}, "mean_difference": -1.65, "mean_absolute_difference_as_percent_of_the_mean_size": 1.8, "mean_absolute_difference_in_changes_between_members_as_percent_of_their_mean_size": null}, "LDA against r²SCAN+rVV10": {"on_each_member's_sign": {"agree": 4, "disagree": 0}, "on_each_pair's_order": {"agree": 3, "disagree": 0, "too_close_to_tell": 3}, "mean_difference": 2.15, "mean_absolute_difference_as_percent_of_the_mean_size": 2.3, "mean_absolute_difference_in_changes_between_members_as_percent_of_their_mean_size": null}, "HSE06 against r²SCAN+rVV10": {"on_each_member's_sign": {"agree": 4, "disagree": 0}, "on_each_pair's_order": {"agree": 3, "disagree": 0, "too_close_to_tell": 3}, "mean_difference": -4.15, "mean_absolute_difference_as_percent_of_the_mean_size": 4.5, "mean_absolute_difference_in_changes_between_members_as_percent_of_their_mean_size": null}}}, {"quantity": "the polarisation that reverses by the layered hexagonal structure, in μC/cm²", "methods_and_checks": ["DFT, from structures that the learned potential PET-MAD proposed. Each semilocal functional has its own relaxations, and any other method is a single point on those of r²SCAN+rVV10. A film is a bulk cell, strained from its own composition's stress-free wurtzite phase. The nearest checks against measurements follow, for r²SCAN+rVV10. The polarisation, against the remanent one of AlScN, AlBN, AlYN, AlGdN, GaScN and ZnMgO films: 7% off on 15 values (mark 10%); the changes are 37% off; 6 of 6 go the right way. This met our marks."], "members": [{"member": "Ti", "r²SCAN+rVV10": 144.6, "r²SCAN": 144.2, "PBEsol": 143.9, "LDA": 146.3}, {"member": "Zr", "r²SCAN+rVV10": 140.4, "r²SCAN": 140.0, "PBEsol": 139.6, "LDA": 141.8}, {"member": "Hf", "r²SCAN+rVV10": 140.8, "r²SCAN": 140.4, "PBEsol": 140.1, "LDA": 142.4}, {"member": "Si", "r²SCAN+rVV10": 150.0, "r²SCAN": 149.5, "PBEsol": 149.2, "LDA": 151.8}], "agreement": {"margin": 0.3, "all methods": {"on_each_member's_sign": {"agree": 4, "disagree": 0}, "on_each_pair's_order": {"agree": 6, "disagree": 0}}, "r²SCAN against r²SCAN+rVV10": {"on_each_member's_sign": {"agree": 4, "disagree": 0}, "on_each_pair's_order": {"agree": 6, "disagree": 0}, "mean_difference": -0.425, "mean_absolute_difference_as_percent_of_the_mean_size": 0.3, "mean_absolute_difference_in_changes_between_members_as_percent_of_their_mean_size": 0.9}, "PBEsol against r²SCAN+rVV10": {"on_each_member's_sign": {"agree": 4, "disagree": 0}, "on_each_pair's_order": {"agree": 6, "disagree": 0}, "mean_difference": -0.75, "mean_absolute_difference_as_percent_of_the_mean_size": 0.5, "mean_absolute_difference_in_changes_between_members_as_percent_of_their_mean_size": 1.2}, "LDA against r²SCAN+rVV10": {"on_each_member's_sign": {"agree": 4, "disagree": 0}, "on_each_pair's_order": {"agree": 6, "disagree": 0}, "mean_difference": 1.63, "mean_absolute_difference_as_percent_of_the_mean_size": 1.1, "mean_absolute_difference_in_changes_between_members_as_percent_of_their_mean_size": 4.0}}}]}